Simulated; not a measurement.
{"formula": "Al2Te3", "space_group": "R3", "property": "Bader charges", "method": {"name": "r²SCAN+rVV10, with Bader's analysis of the density", "program": "our DFT code", "known_error": "In our tests on over 100 crystals, our DFT code's and VASP's mean charges of an element differed by 0.01 e in the median, and by about 0.3 e at most, in perchlorates, where our DFT code's match a calculation with all the electrons."}, "notes": ["Sites are numbered by element in the order of the structure's list, and are given only where an element's atoms differ by 0.05 e or more.", "A Bader charge is not an oxidation state: in a salt it's usually smaller, and in an alloy it also counts how the atoms share the space.", "Our own script averages the atoms' charges, and gives any maximum of the density on a bond between two like atoms of a non-metal or metalloid to those atoms.", "The values leave out spin–orbit coupling.", "The remaining notes are on the crystal's structure and ground state.", "Without spin–orbit coupling, a narrow gap in r²SCAN+rVV10 of a compound of Sb, Te, Hg or Tl can be too wide as well as too narrow.", "With spin–orbit coupling a gap in r²SCAN+rVV10 is usually too narrow, so it needn't be nearer the real one than the gap without."], "caution": "The crystal's structure or ground state is in some doubt; see the notes after the results.", "values": {"mean_charges_e": {"Al": 1.94, "Te": -1.3}, "charges_of_unlike_sites_e": {"Te1": -1.32, "Te2": -1.3, "Te3": -1.35, "Te4": -1.27}, "mean_basin_volumes_Å3": {"Al": 9.0, "Te": 46.7}}, "structure": {"cell": {"a": 7.24, "c": 20.898}, "sites": [["Al", "3a", 0, 0, 0], ["Al", "9b", -0.0093, 0.3227, 0.4692], ["Te", "3a", 0, 0, 0.1942], ["Te", "3a", 0, 0, 0.5295], ["Te", "3a", 0, 0, 0.8596], ["Te", "9b", 0.0206, 0.3362, 0.3492]], "relaxed_in": "r²SCAN+rVV10", "starting_structure": "a calculated one from the Materials Project"}, "ground_state": {"method": "r²SCAN+rVV10", "program": "our DFT code", "energy_above_hull_meV_per_atom": 60, "magnetic_order": "none"}, "notes_on_the_results": {"notes": ["The remaining notes are on the crystal's structure and ground state.", "The crystal's relaxation moved far from the starting structure.", "The crystal's strongest bonds, judged by their lengths, formed layers before its relaxation, and now form a three-dimensional network.", "The crystal lies 60 meV per atom above another structure of this formula, one from the Materials Project in space group P2_1/c."]}, "run_times": {"this_property": ["Our DFT code, r²SCAN+rVV10 single point with Bader charges (10 atoms, 5×5×5 k-mesh): 70 s on 4 vCPUs (Intel Xeon)."]}}